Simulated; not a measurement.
{"formula": "Ba2CrTaSe6", "space_group": "C2/m", "property": "refractive index and optical absorption", "method": {"name": "r²SCAN+rVV10 by independent particles, moved to HSE06's gap, without excitons, local fields, phonons or spin–orbit coupling", "program": "dft", "known_error": "We have no test on magnets, and in our tests on 54 other crystals with direct gaps over 1.2 eV, it missed the refractive index measured below the gap by 3% on average."}, "notes": ["In a magnet one shift for all transitions is crude, and those within an ion's own shell, which colour many such crystals, are missing.", "Spin–orbit coupling, which is left out, narrows the band gap by an estimated 0.13 eV, and may move the onsets by as much.", "HSE06 can open a false gap in a magnetic chalcogenide, pnictide or intermetallic compound of V, Cr, Fe, Co or Ni that is really a metal, or make a real gap far too wide: in one of our tests three times the measured one.", "The onsets share the error of HSE06's gap. In our tests on 44 magnetic insulators of 3d metals, HSE06 missed the measured gap, mostly an edge of absorption, by 0.7 eV on average, and was usually too wide.", "Coordinates of k are in the reciprocal axes of the conventional cell.", "The remaining notes are on the crystal's structure and ground state.", "Without a U, the gap in r²SCAN+rVV10 of a compound with moments on an open d shell can be several times too narrow.", "With spin–orbit coupling a gap in r²SCAN+rVV10 is usually too narrow, so it needn't be nearer the real one than the gap without.", "r²SCAN+rVV10 can choose the wrong magnetic order, or give one to a crystal that really has none."], "caution": "The crystal's structure or ground state is in some doubt; see the notes after the results.", "structure": {"cell": {"a": 12.299, "b": 7.062, "c": 13.034, "beta": 113.48}, "sites": [["Ba", "4i", 0.1271, 0, 0.3665], ["Ba", "4i", 0.2845, 0, 0.877], ["Cr", "4i", 0.4292, 0, 0.2467], ["Ta", "2a", 0, 0, 0], ["Ta", "2d", 0, 0.5, 0.5], ["Se", "4i", 0.2257, 0, 0.0927], ["Se", "4i", 0.3613, 0, 0.6046], ["Se", "8j", 0.0054, 0.2521, 0.8612], ["Se", "8j", 0.1244, 0.2524, 0.6429]], "relaxed_in": "r²SCAN+rVV10", "starting_structure": "a calculated one from the Alexandria database"}, "values": {"refractive_index_at_long_wavelengths": 3.36, "electronic_permittivity": 11.3, "refractive_index_at_589_nm": 3.94, "refractive_index_at_589_nm_by_polarisation": {"along b": 3.38, "at 4° from a": 3.92, "nearly perpendicular to the ab plane": 4.46}, "birefringence_at_long_wavelengths": 0.175, "birefringence_at_589_nm": 1.077, "abbe_number": null, "onset_of_direct_absorption_at_1_per_μm_eV": 1.3, "onset_above_band_gap_eV": 0.16, "onset_of_direct_absorption_at_10_per_μm_eV": 1.62, "direct_absorption_at_589_nm_per_μm": 38, "efficiency_of_an_ideal_solar_cell_0.5_μm_thick_by_direct_absorption_percent": 29.3}, "ground_state": {"method": "r²SCAN+rVV10", "program": "dft", "energy_above_hull_meV_per_atom": 34, "magnetic_order": "antiferromagnetic"}, "notes_on_the_results": {"notes": ["Every transition is moved up by 0.36 eV, which makes the least direct gap 1.18 eV, as in HSE06. The band gap in HSE06 is 1.14 eV, and without phonons nothing is absorbed between the two.", "The transition across r²SCAN+rVV10's least direct gap, at a point near k = (0, 0, 0.22), is weak: its Kane energy 2|p|²/m is 0.22 eV, as a mean over polarisations. The first transition at that point whose mean Kane energy is 1 eV or more lies 0.58 eV higher.", "Some polarisation reaches 1 per μm at 1.18 eV, and at 1.38 eV all of them do, a spread of 0.20 eV. The first polarisation lies along b and the last nearly perpendicular to the ab plane, 90° apart.", "Up to 8 eV, the mean ε₂, smoothed by 0.1 eV, has peaks of 15 at 2.3 eV and 7.4 at 6.0 eV.", "Light of 589 nm lies above the direct gap, so the index there is the real part of a complex one, which we haven't tested and which can change fast with the wavelength. The mean index doesn't rise from 656 nm to 486, where it is 4.32 and 2.97, so it has no Abbe number.", "Sunlight (AM1.5G) offers 43.1 mA/cm² above the band gap of 1.14 eV, of which a film 500 nm thick on a mirror, with no reflection at its front, absorbs 37.9. With only the radiative loss of a perfect absorber with that gap, a film's efficiency would be 29.3%.", "The remaining notes are on the crystal's structure and ground state.", "The crystal's relaxation began in space group R-3m with 20 atoms in the primitive cell, and didn't keep that symmetry.", "The ground state's band edges weren't searched for again with spin–orbit coupling, so its gap with that may be too wide."]}, "run_times": {"this_property": ["HSE06 single point with band energies (20 atoms, 15 k-points, bands at 9 k-points, spin-polarised): 3.8 min on 16 vCPUs (Intel Xeon).", "PBEsol+U single point (20 atoms, 9 k-points, spin-polarised): 44 s on 4 vCPUs (Intel Xeon).", "HSE06 single point (20 atoms, 15 k-points, spin-polarised): 1.9 min on 16 vCPUs (Intel Xeon).", "r²SCAN+rVV10 single point with independent-particle optics (20 atoms, 81 k-points, 277 bands, k·p interpolation between the k-points, spin-polarised): 5.9 min on 16 vCPUs (Intel Xeon).", "r²SCAN+rVV10 single point with independent-particle optics (20 atoms, 81 k-points, 1 k-point for the optics, 71 empty bands, spin-polarised): 5.9 min on 16 vCPUs (Intel Xeon).", "Together these used 4.7 vCPU-hours."]}}